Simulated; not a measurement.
{"formula": "Zr2NiAs2", "space_group": "P6_3/mmc", "property": "Bader charges", "method": {"name": "r²SCAN, with Bader's analysis of the density", "program": "our DFT code", "known_error": "In our tests on over 100 crystals, our DFT code's and VASP's mean charges of an element differed by 0.01 e in the median, and by about 0.3 e at most, in perchlorates, where our DFT code's match a calculation with all the electrons."}, "notes": ["Sites are numbered by element in the order of the structure's list, and are given only where an element's atoms differ by 0.05 e or more.", "A Bader charge is not an oxidation state: in a salt it's usually smaller, and in an alloy it also counts how the atoms share the space.", "Our own script averages the atoms' charges, and gives any maximum of the density on a bond between two like atoms of a non-metal or metalloid to those atoms.", "Electrons between the atoms, as in an electride, count as an atom's unless the density has a maximum there."], "structure": {"cell": {"a": 3.906, "c": 13.255}, "sites": [["Zr", "4f", "1/3", "2/3", 0.6122], ["Ni", "2b", 0, 0, 0.25], ["As", "2a", 0, 0, 0], ["As", "2c", "1/3", "2/3", 0.25]], "relaxed_in": "r²SCAN", "starting_structure": "a calculated one from the Materials Project"}, "values": {"mean_charges_e": {"Zr": 1.64, "Ni": -0.5, "As": -1.39}, "charges_of_unlike_sites_e": {"As1": -1.69, "As2": -1.09}, "mean_basin_volumes_Å3": {"Zr": 14.3, "Ni": 13.4, "As": 22.8}}, "ground_state": {"method": "r²SCAN", "program": "our DFT code", "energy_above_hull_meV_per_atom": 0, "magnetic_order": "none"}, "run_times": {"this_property": ["Our DFT code, r²SCAN single point with Bader charges (10 atoms, 676 k-points): 18 s on 4 vCPUs (AMD EPYC)."]}}